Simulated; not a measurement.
{"formula": "AgGaGe2Se6", "space_group": "Cc", "property": "relaxed structure and formation energy", "method": {"name": "r²SCAN+rVV10", "program": "dft", "known_error": "On compounds with a large volume per atom in our tests, it missed measured formation enthalpies by 0.06 eV per atom and volumes by 1.7% on average. Its competing phases and elements may have used any of our builds. Put on one zero, their energies agreed within 0.13 meV per atom in nine of ten, but about one magnetic run in fifty ended in another state."}, "notes": ["A learned potential took the relaxation's first steps, and DFT finished it. No distortion of lower symmetry was looked for, except any that an order of spins or orbitals brings, so the crystal may be unstable against one.", "The hull is built from a list of measured and predicted phases of these elements, in the same method. Most of those were relaxed by a learned potential and then loosely by DFT, which in a few left the potential's cell as it was.", "In our tests the cohesive energies of 22 transition metals missed by 0.4 eV per atom on average, and a compound carries its elements' errors in proportion.", "A label such as Ge1 counts that element's sites, in the structure's order.", "Our list of phases has no other structure of this formula, so none was compared.", "r²SCAN+rVV10 puts Cu's and Ag's filled d levels too high, so such a compound's gap is typically 0.6 to 1.1 eV too narrow, and can close."], "structure": {"cell": {"a": 7.082, "b": 12.44, "c": 12.41, "beta": 105.43}, "sites": [["Ag", "4a", 0, 0.2055, 0], ["Ga", "4a", 0.0618, 0.124, 0.5853], ["Ge", "4a", 0.2207, 0.0035, 0.8574], ["Ge", "4a", 0.4325, 0.2552, 0.8046], ["Se", "4a", 0.0198, 0.4276, 0.3353], ["Se", "4a", 0.2361, 0.0324, 0.0468], ["Se", "4a", 0.24, 0.2927, 0.6218], ["Se", "4a", 0.2572, 0.1819, 0.3164], ["Se", "4a", 0.2788, 0.3369, 0.932], ["Se", "4a", 0.4339, 0.4259, 0.2388]], "relaxed_in": "r²SCAN+rVV10", "before_relaxation": {"source": "a calculated one from the Materials Project", "space_group": "Cc", "cell": {"a": 7.298, "b": 12.74, "c": 12.798, "beta": 106.38}, "sites": [["Ag", "4a", 0, 0.2035, 0], ["Ga", "4a", 0.065, 0.1245, 0.5822], ["Ge", "4a", 0.2227, 0.0011, 0.8549], ["Ge", "4a", 0.4468, 0.2468, 0.8083], ["Se", "4a", 0.0259, 0.4348, 0.3418], ["Se", "4a", 0.2218, 0.0333, 0.0388], ["Se", "4a", 0.2614, 0.284, 0.6254], ["Se", "4a", 0.2648, 0.1852, 0.3207], ["Se", "4a", 0.2893, 0.3268, 0.9299], ["Se", "4a", 0.444, 0.4253, 0.234]]}}, "values": {"formation_energy_eV_per_atom": -0.378, "energy_above_hull_meV_per_atom": 18, "cohesive_energy_eV_per_atom": 3.43, "band_gap_eV": 1.49, "gap_is_direct": false, "least_direct_gap_eV": 1.54, "density_g_per_cm3": 5.02, "volume_Å3_per_atom": 26.35, "magnetic_order": "none", "dimensions_of_bonding": 3, "is_polar": true, "nearest_neighbours_Å": {"Ge–Se": 2.34, "Ga–Se": 2.4, "Ag–Se": 2.68}, "neighbours": {"Ag": "5 Se (4 at 2.68 to 2.86 and 1 at 3.55 Å) [2 more Se at 3.85 to 3.87 Å]", "Ga": "4 Se (1 at 2.40, 2 at 2.42 and 1 at 2.43 Å) [GaSe₄ tetrahedron, angles 105 to 118°]", "Ge1 and Ge2": "4 Se at 2.34 to 2.40 Å [GeSe₄ tetrahedron, angles 96 to 117°]", "Se1": "2 Ge at 2.36 and 2.37 Å (99° apart)", "Se2, Se3 and Se5": "1 Ge at 2.35 to 2.37 Å, 1 Ga at 2.42 to 2.43 Å and 1 Ag at 2.68 to 2.86 Å", "Se4": "2 Ge at 2.39 and 2.40 Å (100° apart) and 1 Ag at 2.83 Å", "Se6": "1 Ge at 2.34 Å, 1 Ga at 2.40 Å (Ge–Se–Ga 99°) and 1 Ag at 3.55 Å"}, "shortest_distances_of_other_pairs_Å": {"Ga–Ge": 3.59, "Ge–Ge": 3.61, "Ag–Ge": 3.66}, "lowest_mixture_of_other_formulas": [{"formula": "AgGaGeSe4", "space_group": "I-4", "share_of_atoms": 0.7, "formation_energy_eV_per_atom": -0.438, "structure_is_from": "our own calculations"}, {"formula": "GeSe2", "space_group": "I-42d", "share_of_atoms": 0.3, "formation_energy_eV_per_atom": -0.301, "structure_is_from": "the Materials Project"}], "energy_above_that_mixture_meV_per_atom": 18}, "measured": ["Measured on AgGaGe2Se6 (orthorhombic, Fdd2): density 4.959 g/cm³ (calculated from X-ray cell).", "Measured on AgGaGe2Se6 (Fdd2): optical gap 2.24 eV (single crystal, 200 K).", "Measured on AgGaGe2Se6 (Fdd2): optical gap 2.16 eV (single crystal, 300 K, at fixed absorption level 300 cm-1, optical transmission).", "Measured on AgGaGe2Se6 (phase not stated): optical gap 2.32 eV (single crystal, 100 K, photon energy at absorption coefficient 300 cm-1, optical absorption edge).", "Measured on AgGaGe2Se6 (Fdd2): optical gap 2.15 eV (single crystal, 300 K)."], "notes_on_the_results": {"notes": ["Through its 5 Se, Ag shares an edge with 1 Ge, and corners with 4 Ga and 4 Ge. Through its 4 Se, Ga shares corners with 4 Ag and 4 Ge. Through its 4 Se, Ge1 shares an edge with 1 Ag, and corners with 1 Ag, 2 Ga and 2 Ge (Ge–Se–Ge 99 to 100°). Through its 4 Se, Ge2 shares corners with 3 Ag, 2 Ga and 2 Ge (Ge–Se–Ge 99 to 100°).", "The formation energy is relative to fcc Ag, α-Ga, diamond Ge and trigonal Se.", "No moments survive from a start with parallel spins.", "The band gap is indirect, from a point near k = (0.2, 0.69, −0.47) to Γ. The least direct gap lies at a point near k = (0.11, 0, 0.11). Here k is in the reciprocal axes of the conventional cell."]}, "run_times": {"relaxation_and_ground_state": ["The learned potential PET-MAD, first guess at the structure, which DFT may not use (20 atoms): 10 s on 4 vCPUs (Intel Xeon).", "r²SCAN+rVV10 single point, 2 runs (20 atoms): 41 s (75 k-points) and 88 s (24 k-points, spin-polarised) on 4 vCPUs.", "r²SCAN+rVV10 relaxation (20 atoms, 24 k-points, 7 steps): 59 s on 4 vCPUs (AMD EPYC 9R45).", "r²SCAN+rVV10 single point with band energies, 2 runs (20 atoms, 24 k-points): 95 s (bands at 35 k-points) and 95 s (bands at 37 k-points) on 4 vCPUs (Intel Xeon 6975P-C).", "r²SCAN+rVV10 single point with band energies (20 atoms, 24 k-points, bands at 25 k-points): 15 s on 16 vCPUs (AMD EPYC).", "Together these used 30 vCPU-minutes."]}}